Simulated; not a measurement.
{"formula": "La3AgSiTe7", "space_group": "P6_3", "property": "refractive index and optical absorption", "method": {"name": "r²SCAN+rVV10 by independent particles, moved to HSE06's gap, without excitons, local fields, phonons or spin–orbit coupling", "program": "dft", "known_error": "In our tests on 54 crystals with direct gaps over 1.2 eV, it missed the refractive index measured below the gap by 3% on average, while Abbe numbers were about a quarter too high, and absorption near the edge was often only half the measured."}, "notes": ["If p, d or f levels of Te form a band edge, spin–orbit coupling mixes them, which can brighten a weak or forbidden transition, though not one that parity forbids. r²SCAN+rVV10 misplaces the f levels of La, so the transitions from or to them are unreliable.", "The onsets share the error of HSE06's gap. In our tests on 80 compounds of Cu or Ag, HSE06 missed the measured gap by 0.35 eV on average, and was usually too narrow.", "Coordinates of k are in the reciprocal axes of the conventional cell.", "The remaining notes are on the crystal's structure and ground state.", "r²SCAN+rVV10 puts Cu's and Ag's filled d levels too high, so such a compound's gap is typically 0.6 to 1.1 eV too narrow, and can close.", "With spin–orbit coupling a gap in r²SCAN+rVV10 is usually too narrow, so it needn't be nearer the real one than the gap without."], "caution": "Some of these results are doubtful; see the notes after them.", "structure": {"cell": {"a": 11.551, "c": 6.553}, "sites": [["Ag", "2a", 0, 0, 0], ["La", "6c", 0.1283, 0.3562, 0.0327], ["Si", "2b", "1/3", "2/3", 0.6221], ["Te", "2b", "1/3", "2/3", 0.2425], ["Te", "6c", 0.0962, 0.2672, 0.5195], ["Te", "6c", 0.1027, 0.5823, 0.7731]], "relaxed_in": "r²SCAN+rVV10", "starting_structure": "a guess, made by putting other elements into another crystal's structure, and relaxing or resizing it with learned potentials"}, "values": {"refractive_index_at_long_wavelengths": 3.09, "electronic_permittivity": 9.52, "refractive_index_at_589_nm": 3.73, "refractive_index_at_589_nm_by_polarisation": {"across c": 3.78, "along c": 3.65}, "birefringence_at_long_wavelengths": 0.064, "birefringence_at_589_nm": 0.125, "abbe_number": null, "onset_of_direct_absorption_at_1_per_μm_eV": 2.0, "onset_above_band_gap_eV": 0.36, "onset_of_direct_absorption_at_10_per_μm_eV": 2.39, "direct_absorption_at_589_nm_per_μm": 2.2, "efficiency_of_an_ideal_solar_cell_0.5_μm_thick_by_direct_absorption_percent": 18.9}, "ground_state": {"method": "r²SCAN+rVV10", "program": "dft", "energy_above_hull_meV_per_atom": 0, "magnetic_order": "none"}, "notes_on_the_results": {"notes": ["Every transition is moved up by 0.37 eV, which makes the least direct gap 1.71 eV, as in HSE06. The band gap in HSE06 is 1.64 eV, and without phonons nothing is absorbed between the two.", "The transition across r²SCAN+rVV10's least direct gap, at a point near k = (0, 0, 0.31), is forbidden or nearly so: its Kane energy 2|p|²/m is under 0.01 eV. The first transition at that point whose mean Kane energy is 1 eV or more lies 0.99 eV higher.", "The polarisations' onsets lie close together: their spread, from where one reaches 1 per μm to where all do, is 0.01 eV.", "Up to 9 eV, the mean ε₂, smoothed by 0.1 eV, has a peak of 14 at 4.5 eV.", "Light of 589 nm lies above the direct gap, so the index there is the real part of a complex one, which we haven't tested and which can change fast with the wavelength. The mean index rises by 0.5815 from 656 to 486 nm, for an Abbe number of 4.7, which doesn't count, since the crystal absorbs at or near those wavelengths.", "Sunlight (AM1.5G) offers 24.4 mA/cm² above the band gap of 1.64 eV, of which a film 500 nm thick on a mirror, with no reflection at its front, absorbs 15.4 by direct transitions. With only the radiative loss of a perfect absorber with that gap, a film's efficiency would be 18.9%.", "Spin–orbit coupling, which is left out, narrows the least direct gap by 0.25 eV, and may move the onsets by as much. The absorption at 589 nm could then be much stronger.", "The remaining notes are on the crystal's structure and ground state.", "The ground state's band edges weren't searched for again with spin–orbit coupling, so its gap with that may be too wide."]}, "run_times": {"this_property": ["HSE06 single point with band energies (24 atoms, 16 k-points, bands at 6 k-points): 80 s on 32 vCPUs (AMD EPYC).", "r²SCAN+rVV10 single point with independent-particle optics (24 atoms, 45 k-points, 371 bands, k·p interpolation between the k-points): 1.8 min on 16 vCPUs (AMD EPYC).", "r²SCAN+rVV10 single point with independent-particle optics (24 atoms, 45 k-points, 1 k-point for the optics, 111 empty bands): 43 s on 16 vCPUs (AMD EPYC).", "Together these used 82 vCPU-minutes."]}}